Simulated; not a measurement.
{"title": "Ga(CH₃)₂* → GaCH₃* + CH₃*, at neighbouring atoms of two dimers in one row (Ge–Ga(CH₃)₂ and Ge–CH₃) on Ge(001)-2×1", "sort": "decomposition of an adsorbed fragment", "process": "epitaxy on Ge from the vapour, or its doping, pretreatment or contamination", "equation": "Ga(CH₃)₂* → GaCH₃* + CH₃*", "surface": "Ge(001)-2×1: rows of dimers, eight to a cell. It is clean but for the reacting site. The site is neighbouring atoms of two dimers in one row (Ge and Ge), of which the first bears Ga(CH₃)₂ and the second CH₃. In the equation, * marks a group on the surface.", "series": [{"series": "decomposition of an adsorbed fragment, as the site changes (reaction: Ga(CH₃)₂* → GaCH₃* + CH₃*; crystal: Ge; face: (001)-2×1; cover of the other sites: none; other atom's group: CH₃)", "what_changes": "the site", "here": "at neighbouring atoms of two dimers in one row (Ge–Ga(CH₃)₂ and Ge–CH₃)"}, {"series": "decomposition of an adsorbed fragment, as the crystal changes (reaction: Ga(CH₃)₂* → GaCH₃* + CH₃*; face: (001)-2×1; cover of the other sites: none; site: neighbouring atoms of two dimers in one row; other atom's group: CH₃)", "what_changes": "the crystal", "here": "Ge, at neighbouring atoms of two dimers in one row (Ge–Ga(CH₃)₂ and Ge–CH₃)"}, {"series": "decomposition of an adsorbed fragment, as the reaction changes (crystal: Ge; face: (001)-2×1; cover of the other sites: none; site: neighbouring atoms of two dimers in one row; other atom's group: CH₃)", "what_changes": "the reaction", "here": "Ga(CH₃)₂* → GaCH₃* + CH₃*, at neighbouring atoms of two dimers in one row (Ge–Ga(CH₃)₂ and Ge–CH₃)"}], "method": {"slab": "The slab has 7 atomic layers, and was built at the bulk's r²SCAN+rVV10 lattice constants. Its lowest two layers are held, as is the underside's ending of H. The top's reconstruction and cover were chosen, and weren't tested against others. For this record DFT relaxed all but the 64 held atoms of the slab's 157 (GaGe₁₁₂C₃H₄₁), in a periodic cell of 16.00 by 16.00 Å at 90° (2.56 nm²) that is 27.5 Å high.", "dft": "Plane-wave PAW DFT in our DFT code, with a cutoff of 510 eV (around which the plane waves fade out), the single k-point (0.25, 0.25), Gaussian smearing of 0.02 eV and a dipole correction. Structures were converged on r²SCAN+rVV10's own forces, to 0.03 eV/Å unless a doubt says otherwise, by our optimiser, in which a learned potential only chooses the next point. Each energy is then a single point with a search for lower electronic states, magnetic ones included. The values in HSE06-D3(BJ), rev-vdW-DF2 and RPBE are such single points on r²SCAN+rVV10's structures, and not those methods' own minima or saddles. RPBE has no dispersion term, so can put a state that dispersion binds, as it does a large adsorbed molecule, far too high.", "search": "Paths were searched with the potential PET-MAD (PET-MAD-S 1.6, learned from r²SCAN without spin), with D3(BJ) added. From 7 choices of reacting atoms it relaxed 112 poses with the bonds half made, tried to climb from 16 of them to saddles, and drove the bonds from 10 other starts, and found 9 paths, repeats included. The choices were of these sorts: the group's CH₃ moves to a surface Ge atom that is bonded to its site, and its Ga atom bonds to a surface Ge atom that is bonded to its site; the group's CH₃ moves to a surface Ge atom that is bonded to its site, and its Ga atom bonds to a surface Ge atom that is two bonds from its site; the group's CH₃ moves to a surface Ge atom that is two bonds from its site, and its Ga atom bonds to a surface Ge atom that is bonded to its site; the group's CH₃ moves to a surface Ge atom that is three or more bonds from its site, and its Ga atom bonds to a surface Ge atom that is bonded to its site; the group's CH₃ moves to a surface Ge atom that is three or more bonds from its site, and its Ga atom bonds to a surface Ge atom that is two bonds from its site. 5 of the lowest paths were then tried in DFT. The record gives one that runs downhill from the gas if there is one, and otherwise the lowest, preferring those without side reactions. Each saddle has a negative curvature in DFT, and was followed down on both sides. A lower path, or another reaction altogether, may exist.", "zero_point_terms": "They are harmonic, from the vibrations of 16 atoms at and around the reacting bonds, with all the others held. Each is for r²SCAN+rVV10's own states, and needn't suit a method whose value is between others.", "warnings": "The optimiser's points go through the program's interface for dynamics, which can warn of a trajectory's energy whenever the search jumps to an unrelated structure. A real change of electronic state at a given structure shows against its single point, and is then listed as a doubt."}, "known_errors": ["This sort of step missed our check against measurements. Against a barrier that we estimated from the measured lifetime of SiH₃ on Si(001) and an assumed prefactor, with zero-point terms added and the lowest of our mechanisms, r²SCAN+rVV10 was 0.34 eV too low (36% of its size). On the same structures the error was 0.34 eV (37%) in HSE06-D3(BJ), 0.53 eV (56%) in rev-vdW-DF2, 0.40 eV (43%) in RPBE.", "In 94 random steps of this kind, a second search with two to four times the tries found a path more than 0.1 eV lower, or one with no barrier, in 6, where barriers averaged 1.0 eV. Six slower ones hadn't ended, and neither search can find a mechanism that wasn't among its routes.", "On our structures, mostly of non-metals, VASP's single points repeated 133 of r²SCAN+rVV10's barriers to 0.008 eV on average (1% of their mean size), and 159 reaction energies to 0.012 eV (1%). A finer k-mesh moved such values by under 0.01 eV on average (under 1%), and by 0.17 eV at most.", "Energies are electronic ones, extrapolated to no smearing, with no zero-point, thermal or entropy terms and no spin–orbit coupling. They hold for this slab and coverage, and the slab's size wasn't varied for this case."], "doubts": ["Some of these results are doubtful; see the notes after them."], "reacting_bonds": {"site_and_mechanism": "the group's CH₃ moves to a surface Ge atom that is three or more bonds from its site, and its Ga atom bonds to a surface Ge atom that is bonded to its site", "bonds_to_form": ["C154–Ge16", "Ga149–Ge12"], "bonds_to_break": ["Ga149–C154"]}, "outcome": "One saddle was found on the path.", "values": [{"quantity": "barrier", "definition": "The energy of the saddle less that of the surface before the step. The path itself starts 0.14 eV above the latter, and no barrier between those two was calculated.", "eV": null}, {"quantity": "reverse barrier", "definition": "The energy of the saddle less that of the path's end.", "eV": null}, {"quantity": "reaction energy", "definition": "The energy of the path's end less that of the surface before the step. It's negative where the step releases energy. The product is the minimum in which this path ends, and may not be the lowest.", "eV": {"r²SCAN+rVV10": -0.38, "HSE06-D3(BJ)": -0.44, "rev-vdW-DF2": -0.34, "RPBE": -0.21}, "agreement": "The slab's 3 methods with dispersion agree on the sign, and span 0.10 eV, or 26% of r²SCAN+rVV10's value. RPBE, without dispersion, has the same sign as r²SCAN+rVV10.", "zero_point_term_to_add_eV": {"r²SCAN+rVV10": 0.03}}, {"quantity": "reaction energy to the lowest product found", "definition": "The same equation's energy, to the lowest product of a separate search over sites and conformers, which a learned potential proposed and DFT relaxed. No path to that product was calculated. This case's series take this value. Its route or site, before it relaxed: the group's CH₃ moves to a surface Ge atom that is three or more bonds from its site, and its Ga atom bonds to a surface Ge atom that is two bonds from its site. In it Ge7 is bonded to Ga149, Ge23, Ge8 and Ge19; Ge8 is bonded to C154, Ge24, Ge20 and Ge7; Ga149 is bonded to C150, Ge7, Ge11 and Ge23; C154 is bonded to H155, H156, H157 and Ge8.", "eV": {"r²SCAN+rVV10": -0.83, "HSE06-D3(BJ)": -0.74, "rev-vdW-DF2": -0.64, "RPBE": -0.54}, "agreement": "The slab's 3 methods with dispersion agree on the sign, and span 0.19 eV, or 23% of r²SCAN+rVV10's value. RPBE, without dispersion, has the same sign as r²SCAN+rVV10."}], "notes": ["No rate is given, since the barrier or the vibrations that were calculated don't support one."], "states": {"about": "All of these are r²SCAN+rVV10's, unless a key names another method. An atom's number is its place in the cell, and a bonded neighbour is any atom within about 1.3 times the sum of the covalent radii, which at a saddle can be a mere contact. Energies count from the surface before the step, with any arriving gas far away. An imaginary wavenumber is from DFT's curvature along a direction that the optimiser's model gave, so its size is a lower limit. Bader's charges are left out where their basins were doubtful, and on a slab with covalent bonds between like atoms, where their signs can mislead. Löwdin's are on another scale, and are too positive by the electrons that their orbitals miss, as their mean shows. A slab's gap and edges are those of the whole thin slab at its k-points, surface states and underside included, so they aren't the material's own. Those points omit Γ, so they can overstate even the slab's gap, and serve only to compare states. The dipole is the whole cell's, and is positive where its positive end is on top.", "in_order": [{"state": "the surface before the step", "is": "a minimum", "energy_eV": 0.0, "lengths_Å": {"C154–Ge16": 5.4, "Ga149–Ge12": 4.35, "Ga149–C154": 1.95}, "bonded_neighbours_Å": {"Ge12": "Ge28 2.43, Ge24 2.43, Ge11 2.49", "Ge16": "Ge28 2.52, Ge32 2.52, Ge15 2.58", "Ga149": "C154 1.95, C150 1.96, Ge11 2.44", "C154": "H155 1.09, H156 1.09, H157 1.09, Ga149 1.95"}, "loewdin_charges_e": {"Ge12": 0.2, "Ge16": -0.12, "Ga149": 0.72, "C154": -0.77, "mean of all atoms": 0.03}, "gap_eV": {"r²SCAN+rVV10": 0.71, "HSE06-D3(BJ)": 1.05}, "band_edges_from_the_vacuum_eV": {"r²SCAN+rVV10": {"highest_filled": -4.86, "lowest_empty": -4.15}, "HSE06-D3(BJ)": {"highest_filled": -4.97, "lowest_empty": -3.91}}, "dipole_e_Å": 0.27}, {"state": "the path's start", "is": "a minimum", "energy_eV": 0.14, "lengths_Å": {"C154–Ge16": 4.14, "Ga149–Ge12": 2.45, "Ga149–C154": 1.96}, "other_bonds_since_the_reactants": "Ge11–Ga149 parted"}, {"state": "the saddle", "is": "a saddle", "energy_eV": 0.61, "lengths_Å": {"C154–Ge16": 2.4, "Ga149–Ge12": 2.41, "Ga149–C154": 2.19}, "angles_deg": {"Ga149–C154–Ge16": 123, "C154–Ga149–Ge12": 100}, "imaginary_wavenumber_per_cm": 399, "bonded_neighbours_Å": {"Ge12": "Ga149 2.41, Ge24 2.47, Ge28 2.48, Ge11 2.63", "Ge16": "C154 2.40, Ge32 2.46, Ge28 2.46, Ge15 2.52", "Ga149": "C150 1.95, C154 2.19, Ge12 2.41", "C154": "H156 1.08, H157 1.09, H155 1.09, Ga149 2.19, Ge16 2.40"}, "loewdin_charges_e": {"Ge12": -0.09, "Ge16": 0.21, "Ga149": 0.66, "C154": -0.7, "mean of all atoms": 0.03}, "gap_eV": {"r²SCAN+rVV10": 0.7, "HSE06-D3(BJ)": 1.05}, "dipole_e_Å": 0.49, "other_bonds_since_the_reactants": "Ge11–Ga149 parted"}, {"state": "the path's end", "is": "a minimum", "energy_eV": -0.38, "lengths_Å": {"C154–Ge16": 1.98, "Ga149–Ge12": 2.34, "Ga149–C154": 3.64}, "bonded_neighbours_Å": {"Ge12": "Ga149 2.34, Ge24 2.49, Ge28 2.52, Ge11 2.60", "Ge16": "C154 1.98, Ge32 2.46, Ge28 2.47, Ge15 2.50", "Ga149": "C150 1.94, Ge12 2.34", "C154": "H157 1.09, H156 1.09, H155 1.09, Ge16 1.98"}, "loewdin_charges_e": {"Ge12": -0.04, "Ge16": 0.27, "Ga149": 0.6, "C154": -0.68, "mean of all atoms": 0.03}, "gap_eV": {"r²SCAN+rVV10": 0.71, "HSE06-D3(BJ)": 1.06}, "dipole_e_Å": 0.49, "other_bonds_since_the_reactants": "Ge11–Ga149 parted"}]}, "structures": {"about": "Positions in Å of the reacting groups and the atoms that hold them, with the vacuum along +z. The slab is periodic in its plane, so two bonded atoms may be printed a cell apart. The minima and saddles are r²SCAN+rVV10's.", "the path's start": "Ge11 8.64 8.01 15.83; Ge12 11.23 7.95 15.46; Ge15 8.58 11.99 15.29; Ge16 11.07 11.94 14.90; Ge24 11.87 5.96 14.14; Ge28 11.92 9.84 14.04; Ge32 11.94 14.03 14.05; Ga149 12.94 8.18 17.20; C150 13.66 6.55 18.02; C154 13.49 10.01 17.65; H155 12.62 10.64 17.84; H156 14.14 10.03 18.52; H157 14.03 10.44 16.80", "the saddle": "Ge11 8.63 8.05 15.81; Ge12 11.22 8.02 15.33; Ge15 8.61 11.99 15.29; Ge16 11.12 11.96 15.10; Ge24 11.90 5.95 14.16; Ge28 11.83 9.94 13.89; Ge32 11.96 14.04 14.11; Ga149 12.35 8.82 17.31; C150 13.36 8.46 18.93; C154 11.97 10.97 17.12; H155 10.97 10.62 16.87; H156 12.06 11.62 17.97; H157 12.78 10.97 16.40", "the path's end": "Ge11 8.55 8.02 15.80; Ge12 11.09 7.93 15.23; Ge15 8.66 12.00 15.31; Ge16 11.17 12.01 15.34; Ge24 11.89 5.87 14.09; Ge28 11.89 10.02 14.06; Ge32 11.90 13.98 14.06; Ga149 12.66 8.59 16.83; C150 14.01 9.38 17.99; C154 11.82 12.11 17.20; H155 11.42 11.28 17.79; H156 11.45 13.04 17.64; H157 12.91 12.11 17.24"}, "notes_on_the_results": {"doubts": ["As relaxed, the path's start differs from the surface as it was built and described: it has gained 1 Ge–Ga bond and has lost 1 Ge–Ga bond.", "Another proposed path, which might be lower, came to nothing in DFT. The path has a hump, at which no saddle was found."]}, "run_times": ["relaxations with the learned potential PET-MAD and D3(BJ) (157 atoms): 119 s on 8 vCPUs (AMD EPYC).", "r²SCAN+rVV10 relaxation in our DFT code, with the learned potential PET-MAD choosing the steps, 14 runs (157 to 159 atoms): 139 to 1,622 s each on 16 vCPUs (AMD EPYC, Intel Xeon).", "r²SCAN+rVV10 single point in our DFT code, with a search for lower electronic states, 12 runs (157 atoms): 256 to 1,387 s each on 16 vCPUs (AMD EPYC, AMD EPYC 9755, Intel Xeon, Intel Xeon 6975P-C).", "search for the step's paths with the learned potential PET-MAD and D3(BJ) (157 atoms): 2,587 s on 16 vCPUs (Intel Xeon).", "r²SCAN+rVV10 search for saddles and their ends in our DFT code, with the learned potential PET-MAD choosing the steps (157 atoms): 17,430 s on 16 vCPUs (AMD EPYC).", "rev-vdW-DF2 single point in our DFT code, with a search for lower electronic states, 2 runs (157 atoms): 241 to 293 s each on 16 vCPUs (AMD EPYC).", "RPBE single point in our DFT code, with a search for lower electronic states, 2 runs (157 atoms): 303 to 337 s each on 16 vCPUs (AMD EPYC 9755, Intel Xeon 6975P-C).", "HSE06-D3(BJ) single point in our DFT code, with a search for lower electronic states, 2 runs (157 atoms): 42 to 44 s each on one H100.", "rev-vdW-DF2 single points on 2 structures in our DFT code, with a search for lower electronic states (157 atoms): 778 s on 16 vCPUs (Intel Xeon 6975P-C).", "RPBE single points on 2 structures in our DFT code, with a search for lower electronic states (157 atoms): 848 s on 16 vCPUs (Intel Xeon).", "HSE06-D3(BJ) single points on 2 structures in our DFT code, with a search for lower electronic states (157 atoms): 86 s on one H100.", "r²SCAN+rVV10 force constants by finite differences in our DFT code, 3 runs (157 atoms): 3,457 to 7,844 s each on 16 vCPUs (AMD EPYC, Intel Xeon).", "search for the lowest product with the learned potential PET-MAD and D3(BJ) (157 atoms): 561 s on 16 vCPUs (AMD EPYC)."]}